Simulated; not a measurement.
{"formula": "BaFeF4", "space_group": "Cmc2_1", "property": "vacancy", "of": {"defect": "F vacancy", "site": ["F", "4a", 0, 0.3248, 0.7626], "charge": 0}, "method": {"name": "r²SCAN+U (U = 2.5 eV on Fe) supercell, relaxed in a fixed cell", "program": "dft", "known_error": ""}, "notes": ["It is in an antiferromagnetic supercell of 96 atoms that repeats every 11.4 Å.", "With a U, the energy of elemental F has a shift that is fitted to measured formation enthalpies.", "In the compound the chemical potential of F is at most its element's, and wherever it is lower, the vacancy costs less by as much.", "Only the neutral defect was calculated, though in a crystal with a gap a charged one may cost less.", "An element's sites are numbered in the order in which the structure lists them.", "The remaining notes are on the crystal's structure and ground state.", "In our tests on five chlorides and bromides, the gap in r²SCAN with a U was up to 1.5 eV too narrow. We have tested no fluoride, whose gap may be several eV too narrow.", "r²SCAN+U can choose the wrong magnetic order, or give one to a crystal that really has none."], "values": {"formation_energy_with_its_atom_put_in_its_element_eV": 5.99, "element_as": "F₂'s fitted energy", "change_of_net_moment_muB": 1.0}, "structure": {"cell": {"a": 4.292, "b": 14.912, "c": 5.719}, "sites": [["Ba", "4a", 0, 0.151, 0], ["Fe", "4a", 0, 0.4124, 0.0349], ["F", "4a", 0, 0.0829, 0.5388], ["F", "4a", 0, 0.3021, 0.2385], ["F", "4a", 0, 0.3248, 0.7626], ["F", "4a", 0, 0.4677, 0.3866]], "relaxed_in": "r²SCAN+U (U = 2.5 eV on Fe)", "starting_structure": "a measured one from the Crystallography Open Database"}, "ground_state": {"method": "r²SCAN+U", "program": "dft", "energy_above_hull_meV_per_atom": 0, "magnetic_order": "antiferromagnetic"}, "notes_on_the_results": {"notes": ["Of the sites that DFT relaxed, the cheapest is F3.", "Relaxing moves the nearest atom, Fe, by 0.19 Å inwards.", "The crystal's gap in r²SCAN+U is 3.35 eV, and the vacancy leaves 1.0 electrons in it, about 0.4 eV above the valence band, and 1.0 electrons in it, about 1.6 eV above the valence band.", "Taken as a simple anion's, the vacancy frees one electron. A U can hold it on single atoms, so relaxations were started with it on chosen atoms, and with none chosen. In the lowest, no single atom with a U takes up much of it. Every start ended in that state. Other placements may be lower.", "A learned potential (PET-OMat) gave DFT its first guesses, and found no other low minimum by pushing the atoms around this vacancy. Also relaxed: F1, 0.12 eV higher (its largest move is Fe's 0.20 Å and its highest filled level lies about 1.4 eV above the valence band); F2, 0.17 eV higher (its largest move is Fe's 0.16 Å and its highest filled level lies about 1.8 eV above the valence band). F4 doesn't count, since on relaxing a neighbour moves into the vacancy."]}, "run_times": {"this_property": ["The learned potential PET-OMat, relaxations of a supercell with a vacancy (95 atoms, 4 defect positions): 1.9 min on 16 vCPUs (Intel Xeon).", "r²SCAN+U relaxation in a fixed cell, 13 runs (4 k-points, spin-polarised): from 2.1 min (96 atoms, 6 steps) to 13 min (95 atoms, 17 steps) on 16 vCPUs (AMD EPYC), summing to 61 min.", "r²SCAN+U single point (24 atoms, 16 k-points, spin-polarised): 41 s on 4 vCPUs (AMD EPYC).", "r²SCAN+U single point, 3 runs (spin-polarised): from 25 s (24 atoms, 60 k-points) to 2.6 min (95 atoms, 15 k-points) on 16 vCPUs (AMD EPYC), summing to 5.3 min.", "Together these used 18 vCPU-hours.", "Its runs, timed or not, include those on the perfect crystal, but not any shared ones behind its element's energy."]}}